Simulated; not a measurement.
{"film": "amorphous Ga–Zn oxide (Ga:Zn = 1:2)", "defect": "one H in an oxygen vacancy", "method": "Plane-wave PAW DFT in VASP 6.6.1, with the potentials In_d, Ga_d_GW, Zn, O and H, at 450 eV, in a periodic amorphous cell of about 72 metal atoms, made self-consistent at the one k-point (¼, ¼, ¼). Each run begins with a rough one in PBEsol, which in a charged cell gives a BRMIX warning, as it starts from neutral atoms. Every run is a single point at a structure that r²SCAN relaxed in our DFT code, in a cell that a learned potential had quenched. A defect's structure is a minimum from a search about one site. It needn't be the lowest there, nor its charge the stable one. The cell has one defect for about 100 O, and a uniform background cancels any charge. Its O are matched to the perfect film's by the least movement, which also names any vacant site, and a distance from the defect is from the nearest of that site and its H. r²SCAN and LAK are meta-GGAs, and HSE06 is a screened hybrid. A quadrupole coupling, as NMR sees it, is C_Q = eQV_zz/h, where V_zz is the largest principal value in size of the electric field gradient at the nucleus, with the atoms at rest and no spin. η is that tensor's asymmetry, from 0 to 1, and near 1 the sign of C_Q means little. Q is 2.85783 for ²H, −25.58 for ¹⁷O, 772 for ¹¹⁵In, 107 for ⁷¹Ga and 122 for ⁶⁷Zn, in mb (Pyykkö, Mol. Phys. 116, 1328, 2018), the last good to 8%. The cores are frozen, so their polarisation is left out. The atoms described are any H, any hydroxyl's O, the nearest metal to any H on metal and, where electrons are trapped, the nearby metal or pair of metals whose spheres gain most s electrons in r²SCAN. Beside an H, those must also match the metals that hold the electrons in our DFT code. If that leaves no O or no metal, the most changed one is added, which is that within 4 Å whose 1s level the defect moves most, up or down. In, Ga and Zn count as bonded to O within 2.65, 2.35 and 2.5 Å, and to H within 2.45, 2.2 and 2.25, and H to O within 1.3.", "film's_making": "The film is modelled by 7 cubic, periodic and stoichiometric cells of 156 atoms, with no surface and no hydrogen of their own. A learned potential cooled each from a melt, at 30 K/ps from 1,900 to 700 K, at no pressure. Most compositions were cooled more slowly, but those like this one then tend to crystallise. 1 more of this film's cells was dropped for beginning to crystallise. r²SCAN relaxed the cells to zero pressure, though a cube keeps a shear stress of about 1 GPa, and aged them: it put a vacancy (neutral, and +2) or a proton at each O, or a hydride beside each metal atom, relaxed, undid that and relaxed again, and kept any form that was over 0.04 eV lower with no O–O or metal–metal bond. A wider search can still find lower ones. A sputtered or ALD film isn't made so, and its structure may differ.", "known_errors": "Against PySCF's r²SCAN with all electrons in 11 small molecules, the gradients at In, Ga and Zn were on average 10 to 12% too small with the usual potentials, and 2 to 4% with semicore ones, which free the next s and p shells. With either they were about 4% too small at O, and 3% too large at H. In four cells of amorphous InGaZnO₄, semicore potentials raised In's by 10%, Ga's by 9% and Zn's by 4%. No value here is corrected for that. In five defects' cells with the usual potentials, a cutoff of 600 eV or four k-points moved an element's in r²SCAN by under 1% on average. No larger cell was tried, and no second code has repeated a film.", "lab_check": "Against seven measured couplings of Zn, Ga and O in crystalline oxides and hydroxides, r²SCAN's median miss was 20%, which misses our bar of 15%, LAK's 20% and HSE06's 18%. r²SCAN's were 20 to 26% too small at three Ga, 43% at the one Zn, and up to 17% too large at three O. With semicore potentials, which we tried afterwards, its median miss was 18%. We found none at In or H, or in a film.", "series": "Quadrupole couplings: single H atoms in oxygen vacancies in amorphous Ga–Zn oxide (Ga:Zn = 1:2)", "cell": {"name": "cell 6, site 147", "atoms_with_no_defect": "Ga24 Zn48 O84", "side_Å": 12.54, "film's_density_g/cm³": 5.14}, "charge": "−1", "hydrogen_is": "H on metal", "metals_about_the_vacant_site_in_the_perfect_film": "GaZn2", "atoms_within_4_Å_of_the_defect_or_described_below,_by_their_numbers_in_this_cell,_xyz_in_Å": "the vacant site: -0.28 -0.04 -0.48; H 155: 0.00 0.00 0.00; Zn 35: -1.45 0.27 -0.97; Zn 32: -0.42 0.46 1.47; O 125: -0.12 -0.52 -2.43; O 92: 1.74 -1.75 -0.15; O 135: -2.19 1.23 0.85; Ga 21: 0.90 -2.08 -1.82; O 152: -2.88 -1.01 -0.86; Ga 4: 2.77 -0.21 0.31; O 94: 2.39 1.55 -0.24; O 114: 0.01 2.32 2.00; O 110: -0.64 -0.73 2.98; O 84: -2.37 1.73 -2.04; Zn 55: 1.23 2.88 0.55; O 142: -0.82 -3.01 -1.61; O 96: 2.45 -0.16 2.11; Ga 16: -2.53 -2.60 -0.03; Zn 57: -0.77 2.65 -2.62; O 128: -0.41 3.47 -0.36; Zn 48: 0.77 0.52 -3.81; Ga 7: -1.64 2.99 1.00; Zn 26: -1.09 -2.05 -3.33; Zn 44: 1.32 -1.29 3.18; O 102: 1.21 2.38 -2.94; Zn 34: -3.58 0.09 1.49; O 108: -1.32 -3.52 1.02; Ga 5: 2.73 1.94 -2.00; O 151: 2.88 0.25 -2.75; Ga 0: 1.92 -3.31 0.89; Zn 61: -1.54 -2.51 2.67; Zn 45: 2.17 -2.91 -3.65", "about_this_form": ["Its H is bonded as at charge +1, and metals nearby trap the two further electrons. Except in Ga-rich films with no In, such forms nearly always lie over their site's form at +1 in HSE06, even with the Fermi level at the conduction edge."], "nuclei": [{"nucleus": "²H of atom 155", "is": "an H on metal", "neighbours_(and_how_many_O_each_metal_has)": "Zn at 1.60 Å (3 O), Zn at 1.76 Å (4 O); nearest O at 2.47 and 2.49 Å", "C_Q_MHz": {"r²SCAN": 0.051, "LAK": 0.052, "HSE06": 0.051}, "η": {"r²SCAN": 0.86, "LAK": 0.86, "HSE06": 0.87}}, {"nucleus": "¹⁷O of atom 125", "is": "the most changed O within 4 Å", "neighbours_(and_how_many_O_each_metal_has)": "Zn at 1.94 Å (5 O), Ga at 1.96 Å (3 O), Zn at 2.02 Å (4 O), Zn at 2.13 Å (4 O)", "from_the_defect_Å": 2.02, "in_the_perfect_film": "Ga at 1.88 Å (4 O), Zn at 1.96 Å (4 O), Zn at 2.00 Å (5 O), Zn at 2.02 Å (4 O)", "moved_from_there_Å": 1.39, "in_the_perfect_film_in_r²SCAN": {"C_Q_MHz": 2.14, "η": 0.37}, "C_Q_MHz": {"r²SCAN": 1.55, "LAK": 1.46, "HSE06": 1.58}, "η": {"r²SCAN": 0.25, "LAK": 0.3, "HSE06": 0.28}}, {"nucleus": "⁶⁷Zn of atom 32", "is": "the nearest metal to an H on metal", "neighbours": "O at 1.94, 1.98 and 2.02 Å; H at 1.60 Å; nearest metal Zn at 2.65 Å", "from_the_defect_Å": 1.6, "in_the_perfect_film": "O at 1.94, 1.94, 1.99 and 2.05 Å; nearest metal Zn at 2.82 Å", "moved_from_there_Å": 0.08, "in_the_perfect_film_in_r²SCAN": {"C_Q_MHz": 20.0, "η": 0.5}, "C_Q_MHz": {"r²SCAN": 18.9, "LAK": 19.5, "HSE06": 19.7}, "η": {"r²SCAN": 0.73, "LAK": 0.72, "HSE06": 0.75}}, {"nucleus": "⁷¹Ga of atom 21", "is": "a metal with a share of the trapped electrons", "neighbours": "O at 1.90, 1.96 and 1.97 Å; nearest metal Zn at 2.38 Å", "from_the_defect_Å": 2.71, "in_the_perfect_film": "O at 1.81, 1.84, 1.87 and 1.88 Å; nearest metal Zn at 2.68 Å", "moved_from_there_Å": 0.96, "s_electrons_gained_in_r²SCAN": 0.13, "in_the_perfect_film_in_r²SCAN": {"C_Q_MHz": 15.0, "η": 0.88}, "C_Q_MHz": {"r²SCAN": 20.5, "LAK": -21.9, "HSE06": -21.7}, "η": {"r²SCAN": 0.99, "LAK": 0.94, "HSE06": 0.95}}, {"nucleus": "⁶⁷Zn of atom 45", "is": "a metal with a share of the trapped electrons", "neighbours": "O at 1.92, 2.02 and 2.26 Å; nearest metal Ga at 2.38 Å", "from_the_defect_Å": 4.93, "in_the_perfect_film": "O at 1.92, 1.95, 2.02 and 2.10 Å; nearest metal Zn at 2.85 Å", "moved_from_there_Å": 0.19, "s_electrons_gained_in_r²SCAN": 0.11, "in_the_perfect_film_in_r²SCAN": {"C_Q_MHz": 18.7, "η": 0.76}, "C_Q_MHz": {"r²SCAN": 33.0, "LAK": 33.7, "HSE06": 33.9}, "η": {"r²SCAN": 0.84, "LAK": 0.85, "HSE06": 0.89}}], "other_atoms_within_4_Å": {"columns": "the atom (and its neighbours), its distance from the defect in Å, C_Q in MHz in the perfect film in r²SCAN, the same here in r²SCAN, LAK and HSE06, and η here in r²SCAN", "rows": ["Zn 35 (4 O and 1 H, was 4 O) 1.30 15.9 -8.1 -8.5 -8.6 0.14", "O 92 (Ga3) 2.47 5.81 6.49 6.18 6.66 0.27", "O 135 (GaZn3) 2.65 -3.14 -3.31 -3.13 -3.47 0.64", "O 152 (GaZn2) 2.79 4.53 4.59 4.39 4.72 0.51", "Ga 4 (4 O) 2.80 21.6 18.1 18.0 18.7 0.55", "O 94 (Ga2Zn) 2.86 5.78 5.80 5.40 5.99 0.53", "O 114 (GaZn3) 3.06 1.37 1.15 1.12 -1.16 0.94", "O 110 (GaZn3) 3.13 3.10 2.88 2.79 2.96 0.55", "O 84 (GaZn3) 3.15 -2.82 -3.85 -3.70 -3.97 0.55", "Zn 55 (4 O) 3.18 -13.0 -12.8 -13.0 -13.3 0.93", "O 142 (GaZn2, was Ga2Zn2) 3.22 -4.66 3.05 -2.87 3.19 0.98", "O 96 (GaZn2) 3.24 4.71 4.77 4.38 4.97 0.95", "Ga 16 (4 O, was 5 O) 3.43 28.4 28.9 29.2 29.9 0.98", "Zn 57 (5 O) 3.47 -22.5 -24.0 -24.5 -24.9 0.69", "O 128 (GaZn3) 3.51 -2.31 -2.57 -2.43 -2.73 0.60", "Zn 48 (5 O) 3.54 11.1 -20.2 -20.6 -21.0 0.43", "Ga 7 (5 O) 3.55 -8.2 8.0 8.1 8.4 0.80", "Zn 26 (4 O) 3.58 30.5 -19.1 -19.3 -19.8 0.74", "Zn 44 (4 O) 3.68 19.8 19.6 19.8 20.3 0.52", "O 102 (GaZn3) 3.76 2.19 -2.57 -2.42 -2.70 0.87", "Zn 34 (4 O) 3.84 18.6 26.6 27.2 27.2 0.38", "O 108 (Ga2Zn) 3.90 4.87 5.11 4.69 5.36 0.69", "Ga 5 (4 O) 3.90 10.6 10.2 10.3 10.7 0.87", "O 151 (Ga2Zn2) 3.91 -2.58 -2.65 -2.52 -2.78 0.52", "Ga 0 (4 O) 3.93 -18.2 -16.9 -17.0 -17.6 0.99", "Zn 61 (4 O) 3.97 22.0 21.8 22.3 22.0 0.30"]}, "run_times": ["r²SCAN ground state, with core levels and field gradients, in VASP, 2 runs (156 atoms): 447 to 522 s each on 16 vCPUs (AMD EPYC).", "LAK ground state, with core levels and field gradients, in VASP (156 atoms): 545 s on 16 vCPUs (AMD EPYC).", "HSE06 ground state, with core levels and field gradients, in VASP (156 atoms): 3,152 s on 16 vCPUs (Intel Xeon)."]}